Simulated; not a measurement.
{"formula": "Sr3ZnO4", "space_group": "Cmmm", "property": "point defect", "of": {"defect": "O vacancy", "site_is_one_of": [["O", "4h", 0.2903, 0, 0.5], ["O", "4i", 0, 0.2312, 0]]}, "method": {"name": "r²SCAN supercell at one k-point, searched from several starting structures in PBEsol, corrected for its size, and set against HSE06's band edges", "program": "VASP 6.6.1, with our DFT code for the band edges and the permittivity, and pydefect 0.10.1 for the correction", "known_error": "Seven anion vacancies' levels were 0.6 eV from measured ones on average; formation energies were 0.5 eV off for Schottky and Frenkel pairs, nearly all in halides, and a like calculation of neutral oxygen vacancies was 0.8 eV off."}, "notes": ["The remaining notes are on the crystal's structure and ground state.", "The gap in r²SCAN is typically 20 to 30% too narrow, by our tests."], "caution": "Some of these results are doubtful; see the notes after them.", "values": {"stable_charges": null, "transition_levels": null, "formation_energy_with_fermi_level_at_valence_band_top_eV": null, "formation_energy_with_fermi_level_in_mid_gap_eV": null}, "structure": {"cell": {"a": 6.946, "b": 10.49, "c": 3.414}, "sites": [["Sr", "2a", 0, 0, 0], ["Sr", "4f", 0.25, 0.25, 0.5], ["Zn", "2b", 0.5, 0, 0], ["O", "4h", 0.2903, 0, 0.5], ["O", "4i", 0, 0.2312, 0]], "relaxed_in": "r²SCAN", "starting_structure": "a guess, made by putting other elements into a known structure and scaling its cell"}, "ground_state": {"method": "r²SCAN", "program": "our DFT code", "energy_above_hull_meV_per_atom": 192, "magnetic_order": "none"}, "notes_on_the_results": {"notes": ["By its imaginary polar vibration the perfect crystal would distort at 0 K, and these numbers are for the undistorted form.", "Charges from +2 to 0 were calculated, in a supercell of 64 atoms whose images lie 9.7 Å apart. There, at one mean-value k-point, away from Γ, VASP relaxed four defect structures with PBEsol, and then, with r²SCAN, the best at each charge that the defect held. A relaxation stops, often at its first step in the second functional, once it is predicted to gain under 4 meV more in the first or 8 meV in the second, and that gain is counted. One that runs out of steps may have up to 50 meV left. The size correction (after Kumagai and Oba) uses a static permittivity taken as 31 to over 200 by axis. In our DFT code's perturbation theory with r²SCAN a polar vibration is imaginary, at 85i cm⁻¹, so the crystal has no static permittivity of its own, and that vibration is taken as real and very soft.", "The band edges are HSE06's, by our DFT code, 3.5 eV apart. Aligned by the mean electrostatic potential, HSE06's valence-band top lies 0.78 eV below r²SCAN's, and its conduction-band bottom 0.23 eV above r²SCAN's, whose gap is 2.51 eV with the supercell's settings. Unless it is said below, a deep level stays put while those edges move, so its depth changes by that edge's shift.", "The defect's levels aren't settled, since at a charge of +2 and 0 the whole cell rearranged. Started from the same rearrangement, the perfect supercell falls by 3.85 eV in PBEsol, so at the search's rough settings the crystal itself isn't stable.", "These further numbers aren't settled. States at a charge of +2 and 0 aren't counted, since the whole cell rearranged. If they are counted, then by r²SCAN's own states, at +2 and 0, (+2/0) lies 1.24 eV below the conduction-band bottom. A rearranged cell's energy may include the 3.85 eV that the perfect supercell gains too. The formation energy in mid-gap is then −3.62 eV, under the conditions of growth that favour the defect most."]}, "run_times": {"this_property": ["Our DFT code, r²SCAN single point (8 atoms, 80 k-points): 6 s on 4 vCPUs (Intel Xeon).", "Our DFT code, HSE06 single point with band energies (8 atoms, 105 k-points, bands at 3 k-points): 41 s on 16 vCPUs (Intel Xeon).", "Our DFT code, r²SCAN single point with band energies (8 atoms, 150 k-points, bands at 4 k-points): 8 s on 4 vCPUs (Intel Xeon).", "Our DFT code, r²SCAN DFPT Γ-point phonons, permittivity and Born charges with their ground state (8 atoms, 120 k-points, further k-points of its own for the field's response): 22 s on 16 vCPUs (AMD EPYC).", "pydefect, finite-size charge corrections, 4 runs: 2 to 3 s each on 4 vCPUs (AMD EPYC), summing to 9 s.", "Its runs, timed or not, include those on the perfect crystal, and any on an element, but not those behind its hull of competing phases."]}}